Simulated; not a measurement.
{"property": "core-level binding energies and their shifts (XPS)", "surface": "Mo(110), with half a layer of O in threefold hollows (2×1)", "species": "NH3 (ammonia), adsorbed whole. Its N is bonded to 1 Mo of the surface.", "structure_from": "r²SCAN+rVV10 in our DFT code relaxed it, after a search with a learned potential. It's the lowest structure found in which the adsorbate stays whole, and its reactions, which may lead lower, weren't searched for. In that functional it lies at -1.19 eV from the clean slab and the free adsorbate.", "series": ["Core levels after adsorption of the hydrides of C, N, O and F on Mo(110), with half a layer of O in threefold hollows (2×1), changing the element", "Core levels after adsorption of the hydrides of group 15 on Mo(110), with half a layer of O in threefold hollows (2×1), changing the element", "Core levels after adsorption of ammonia and the methylamines on Mo(110), with half a layer of O in threefold hollows (2×1), changing the number of methyl groups", "Core levels after adsorption of ammonia and the primary amines, RNH2, on Mo(110), with half a layer of O in threefold hollows (2×1), changing the group R", "Core levels after adsorption of NHx on Mo(110), with half a layer of O in threefold hollows (2×1), changing the number of H", "Core levels after adsorption of NH3 on metals with adsorbed O, changing the metal, with its usual cover of O", "Core levels after adsorption of NH3 on the metals, nitrides and oxides that meet in selective deposition, changing the surface"], "slab": "The slab was cut from the bulk crystal, with 4 atomic layers. The lowest 2 are held at the bulk's places. Here its cell has 64 Mo, 8 O, N and 3 H in all, on 1.12 nm², which makes 0.89 of the added species per nm². The pattern of O is borrowed from W(110).", "definition": "A binding energy is the energy that takes one electron out of that atom's core shell, with the other electrons relaxed and the nuclei held, as in the main line of an X-ray photoelectron spectrum (XPS). It counts from the Fermi level. For a shift from a gas, the clean face's work function is added. A shift is this line less the other, so that a positive one is a higher binding energy. Its initial-state part is the change in the depth of the shell's Kohn–Sham level without a hole, and its final-state part is the rest, which is negative where the hole is better screened. Satellites, multiplets and vibrations are left out.", "method": "Plane-wave PAW DFT in VASP 6.6.1, in r²SCAN, RPBE and PBEsol, all on that one structure, with a cutoff of 450 eV, real-space projectors, Gaussian smearing of 0.15 eV, a Γ-centred 3×3 mesh, and the Coulomb kernel cut off across the vacuum. The PAW files are Mo_sv, O, N_GW and H. Each energy is the difference of two self-consistent total energies, with and without the hole (ΔSCF). The hole is spherical and has no spin, and the rest of the core is frozen. The runs have no spin. The electron goes to the Fermi level. Our own classical correction, for a charge and its mirror image with the calculated dipole, takes out the repulsion of the hole's periodic images. Charges are Bader's, from critic2, and count the hole's own. They're only a rough guide to a shift, since a hole makes its atom's basin swell, and the border between two atoms of one element moves easily. So a species' gain of Bader electrons overstates what the hole draws from the slab, most of all where its atom is bonded to the surface. A bond here is a distance within about 0.4 Å of the sum of two covalent radii.", "scale": "The calculation gives only differences, so each functional is made to match one measured line of each element, which no shift depends on: N 1s at 405.52 eV in NH3 gas (as given by Jana and Herbert, 2023); Mo 3d5/2 at 227.9 eV from the Fermi level in molybdenum (as given by the X-Ray Data Booklet).", "known_errors": "Our lab check was on faces of metals, clean and with atoms or small molecules. r²SCAN missed 19 measured shifts of the substrate's own top atoms by 0.07 eV on average, or 20% of their mean size (RPBE by 0.06 eV and PBEsol by 0.06 eV), and by 0.1 at most, and had the right sign in 15 of the 15 of 0.2 eV or more. It missed 34 binding energies by 0.20 eV on average, or 0.05% (RPBE by 0.26 eV and PBEsol by 0.27 eV), and by 0.7 at most. In a change of those from one species or surface to another it missed by 0.29 eV, or 23% of the changes' mean size. That met our own marks. On the molecules by which we chose the PAW files, r²SCAN's shifts differed on average from those of all-electron PySCF, whose whole core relaxes, by 0.04 eV for N (1%; 8 molecules; 0.02 eV in the final-state part alone) and 0.17 eV for Mo (3%; 4 molecules; 0.04 eV in the final-state part alone). In tests on Al, Cu or Ru, a line moved by 0.02 eV on average and 0.07 at most with the holes twice as far apart, at the same coverage (6 holes, in PBEsol); by 0.01 eV on average and 0.02 at most with a finer k-mesh (6 holes, in PBEsol); by 0.04 eV on average and 0.14 at most with a cutoff of 600 eV and exact projectors (6 holes, in r²SCAN). At the top of a tall species the holes' distance moved one by 0.11 eV. No thicker slab of a metal was tested. No shift of a surface species from a free molecule was checked against measurements, and such a one also has the error of the face's vacuum level. The lines are for this coverage, and include the field of the species in the other cells. In three PBEsol tests outside metals, a quarter of the coverage moved a line by 0.14 to 0.37 eV, or 14 to 27% of the species' change to the vacuum level. A line also depends on its structure: bonds 0.02 Å shorter moved one molecule's Hf 4f by 0.22 eV.", "substrate": {"about": "Its own lines are of a hole in a supercell of 64 atoms of the bulk crystal, at the slab's calculated lattice. The scales' crystals have lattices of their own, so even a pure metal's line can differ a little from the one that sets its scale.", "binding_energy_eV": {"Mo 3d5/2": {"r²SCAN": 227.9, "RPBE": 227.9, "PBEsol": 227.9}}, "clean_face's_work_function_eV": {"r²SCAN": 5.09, "RPBE": 4.9, "PBEsol": 5.16}, "work_function_with_the_species_in_r²SCAN_eV": 4.3}, "lines": [{"line": "N 1s", "atom": "N1", "which_is": "N in NH3, bonded to 3 H, and to Mo of the surface", "atoms_like_it_with_itself": 1, "bond_lengths_ang": {"H": [1.02, 1.02, 1.02], "surface Mo": [2.3]}, "height_over_the_clean_face's_outermost_heavy_atom_ang": 1.2, "binding_energy_eV": {"r²SCAN": 400.3, "RPBE": 400.29, "PBEsol": 400.22}, "shifts": [{"from": "free NH3's N bonded to 3 H", "eV": {"r²SCAN": -0.13, "RPBE": -0.33, "PBEsol": -0.15}, "initial-state_part_in_r²SCAN_eV": 3.03, "final-state_part_in_r²SCAN_eV": -3.16}], "in_r²SCAN": {"bader_charge_without_and_with_the_hole_e": [-1.25, -1.36], "species'_gain_of_bader_electrons_with_the_hole": 0.34, "correction_for_the_hole's_images_already_included_eV": -0.04}}, {"line": "Mo 3d5/2", "atom": "Mo2", "which_is": "surface Mo bonded to O and 10 Mo, and to N of the species", "atoms_like_it_with_itself": 1, "bond_lengths_ang": {"O": [2.12], "Mo": "2.59 to 3.26", "species N": [2.3]}, "height_over_the_clean_face's_outermost_heavy_atom_ang": -1.0, "binding_energy_eV": {"r²SCAN": 228.13, "RPBE": 228.08, "PBEsol": 228.08}, "shifts": [{"from": "the substrate's own line", "eV": {"r²SCAN": 0.24, "RPBE": 0.18, "PBEsol": 0.19}, "initial-state_part_in_r²SCAN_eV": 0.39, "final-state_part_in_r²SCAN_eV": -0.15}], "in_r²SCAN": {"bader_charge_without_and_with_the_hole_e": [0.53, 0.09], "correction_for_the_hole's_images_already_included_eV": 0.0}}], "agreement_of_the_functionals": {"shifts_whose_sign_they_agree_on": 2, "shifts_whose_sign_they_disagree_on": 0, "their_mean_span": "0.13 eV, or 71% of the shifts' mean size"}, "clean_face's_top_atoms'_binding_energies_in_r²SCAN_eV": ["Mo bonded to 2 O and 10 Mo, 1.1 Å deep: 228.29", "Mo bonded to O and 10 Mo, 1.2 Å deep: 228.05", "Mo bonded to 14 Mo, 3.4 Å deep: 228.01"], "structure": {"about": "In Å, with z along the outward normal. The atoms with lines are numbered, and the rest of the species and the slab's nearest atoms follow.", "cell_ang": [[10.891, 0.0, 0.0], [-3.63, 10.268, 0.0], [0.0, 0.0, 20.0]], "atoms": ["N1 0.00 0.00 0.00", "Mo2 0.38 0.29 -2.25", "H -0.01 0.91 0.44", "H -0.82 -0.52 0.30", "H 0.83 -0.48 0.34", "O 1.94 1.25 -1.18", "O -2.68 -1.39 -1.20", "Mo -2.21 0.23 -2.37", "O 2.72 -1.39 -1.20", "Mo 1.32 -2.23 -2.42", "Mo -0.49 2.91 -2.42", "Mo -0.39 -0.99 -4.59", "Mo 1.44 1.57 -4.55", "Mo 3.26 0.24 -2.34", "Mo -1.29 -2.35 -2.36", "Mo -1.29 1.56 -4.59", "Mo 2.36 2.81 -2.36", "Mo 2.33 -0.99 -4.54", "O 0.92 3.74 -1.23"]}, "run_times": ["the ground state of a slab in VASP, in PBEsol and then RPBE and then r²SCAN (76 atoms): 3,190 s on 16 vCPUs (AMD EPYC).", "a core hole of a slab in VASP, in PBEsol and then RPBE and then r²SCAN, 2 runs (76 atoms): 2,922 to 3,238 s each on 16 vCPUs (Intel Xeon)."]}